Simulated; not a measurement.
{"material": "amorphous Ge₂₂In₁₃Se₆₅", "nominal_atomic_percent": {"Ge": 22.0, "In": 13.0, "Se": 65.0}, "how_its_cells_were_made": "A learned potential (a NEP) cooled 6 melts of about 100 atoms (starting temperature 1200 K) at 0.7 K/ps, under 0.3 GPa, and another, PET-MAD, annealed them. VASP, in r²SCAN+rVV10 without spin, then relaxed each glass's atoms and volume at 0 K. The melts were cooled under a load, which was chosen to bring six trial glasses near their measured densities. So fast a quench leaves more disorder than a real glass has, and the composition may really crystallise or unmix.", "cell": "Number 2 of 6. One cell's values scatter about the glass's.", "atoms_in_the_cell": {"Ge": 22, "In": 12, "Se": 64}, "structure": {"method": "A learned potential's quench, last relaxed in r²SCAN+rVV10 by our DFT code.", "cubic_cell_side_angstrom": 14.171, "positions_angstrom": {"Ge": [[2.34, 5.45, 13.28], [7.07, 9.08, 4.97], [10.77, 4.08, 9.58], [3.13, 13.25, 6.22], [3.96, 0.92, 9.19], [6.54, 4.87, 3.26], [12.07, 1.36, 11.9], [1.04, 10.23, 7.8], [5.69, 11.0, 13.56], [13.75, 9.2, 11.32], [0.68, 4.44, 3.71], [3.13, 12.34, 1.98], [11.35, 0.63, 8.53], [12.84, 7.78, 3.64], [8.04, 0.03, 2.13], [0.01, 13.76, 0.68], [7.91, 8.24, 12.51], [11.87, 11.15, 8.88], [13.85, 11.42, 2.56], [4.72, 7.92, 7.33], [8.97, 11.38, 3.99], [13.83, 7.05, 0.66]], "In": [[5.57, 4.87, 14.13], [12.87, 7.3, 7.73], [2.97, 1.82, 4.36], [4.01, 4.08, 10.42], [9.05, 5.01, 0.06], [4.21, 11.65, 10.6], [3.54, 4.22, 6.94], [8.67, 1.65, 13.24], [9.81, 0.83, 5.05], [10.24, 7.82, 10.13], [11.78, 3.91, 5.89], [4.22, 8.12, 11.42]], "Se": [[0.07, 4.96, 13.89], [5.07, 14.0, 7.39], [3.48, 3.39, 12.95], [9.13, 3.51, 6.05], [10.54, 2.91, 0.69], [5.13, 9.48, 9.4], [12.19, 1.16, 6.36], [5.21, 8.38, 3.61], [5.05, 2.99, 5.35], [12.76, 4.51, 8.26], [2.91, 10.9, 6.47], [6.75, 0.41, 0.23], [10.68, 12.55, 5.06], [9.34, 2.03, 2.6], [3.54, 10.22, 12.87], [1.42, 0.65, 6.19], [6.38, 12.42, 11.83], [12.25, 11.03, 11.24], [12.93, 11.78, 0.37], [0.57, 8.87, 13.52], [5.38, 11.73, 1.65], [13.24, 0.77, 9.93], [10.31, 14.07, 12.32], [1.14, 4.88, 5.95], [7.18, 7.91, 6.97], [0.96, 8.08, 6.83], [7.26, 0.48, 4.31], [13.63, 11.97, 7.53], [9.15, 5.69, 9.16], [14.0, 13.76, 3.07], [2.37, 13.7, 0.22], [13.82, 1.53, 13.54], [8.59, 9.66, 10.81], [12.84, 7.16, 10.52], [8.98, 12.11, 1.72], [9.95, 7.13, 12.98], [5.7, 1.97, 10.32], [8.74, 4.98, 4.2], [2.34, 2.72, 8.83], [0.87, 6.96, 2.86], [6.88, 11.45, 5.12], [2.32, 6.33, 11.05], [7.43, 6.4, 1.56], [6.28, 6.6, 11.81], [11.68, 7.41, 1.58], [5.1, 5.61, 8.47], [2.49, 13.47, 10.09], [5.86, 3.11, 1.9], [12.7, 3.57, 3.47], [1.86, 10.45, 2.55], [9.56, 2.12, 8.98], [9.2, 9.03, 3.89], [7.1, 9.32, 0.25], [10.96, 9.22, 7.82], [7.62, 3.82, 12.38], [11.59, 3.73, 11.82], [2.08, 3.18, 2.36], [3.63, 6.68, 0.58], [4.85, 6.18, 4.38], [10.14, 12.76, 8.76], [4.04, 13.55, 3.93], [1.55, 9.82, 10.13], [12.67, 10.11, 4.19], [11.64, 6.73, 5.39]]}}, "density": {"method": "The volume that VASP's r²SCAN+rVV10 gave after the learned potential's quench.", "known_error": "It was about 4% under the measured density in 32 chalcogenide glasses and films.", "g_per_cm3": 4.69}, "thermal_conductivity": {"method": "Calculated by the harmonic theory of Allen and Feldman, in r²SCAN+rVV10 without spin, by our plane-wave PAW DFT code. That relaxed the cell's atoms again at its volume, to 0.003 eV/Å, and found its force constants by perturbation theory, at 300 eV and Γ. They were interpolated to 4×4×4 wavevectors, with the long-ranged forces of the Born charges. A mode's diffusivity sums its couplings to the others by the heat flux, and we gave that sum's delta function a Gaussian's standard deviation of 0.43 meV, which is four spacings of the lower half of the modes. The modes have Bose–Einstein statistics, and the structure is frozen at every temperature. Anharmonicity, the long free paths of sound waves, any electrons' heat and a film's interfaces are left out.", "known_error": "It usually reads low, and it failed its check on changes. For about 35 chalcogenide glasses and films at room temperature, it gave a median of about 0.75 of the measured value, and 0.6 to 1.15 for eight in ten. Most bulk selenides read about 0.7, as did Ge₂Sb₂Te₅, the best-measured film, while one laboratory's films and two Te-rich glasses mostly read high. It followed the changes among bulk Ge–Ga–Se glasses, but among like tellurides it did worse than assuming none. Other temperatures are unchecked, and many such glasses soften or crystallise below 600 K.", "at_300_k_w_per_m_k": 0.178, "along_x_y_and_z_at_300_k_w_per_m_k": [0.131, 0.219, 0.184], "by_temperature_w_per_m_k": {"100 K": 0.157, "150 K": 0.169, "200 K": 0.174, "250 K": 0.176, "300 K": 0.178, "400 K": 0.18, "500 K": 0.18, "600 K": 0.181}}, "dielectric_response": {"method": "Perturbation theory in r²SCAN+rVV10 by our DFT code, on one shifted k-point, with the ions' part from the harmonic modes at Γ. One soft mode can dominate that part in a cell.", "known_error": "These weren't checked against measurements, and defect levels in a quenched cell's gap can inflate them. In 99 chalcogenide cells the electronic constant was a median 6% above that of a method in VASP, and the static one 9%.", "electronic_dielectric_constant": 7.22, "static_dielectric_constant": 11.2, "mean_born_charges_e": {"Ge": 2.56, "In": 2.95, "Se": -1.43}}, "run_times": ["r²SCAN+rVV10 relaxation, perturbation theory with a field and Allen–Feldman sums in our DFT code (98 atoms): 992 s on 16 vCPUs (AMD EPYC)."]}